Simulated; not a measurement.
{"material": "Cd on 4H-SiC(000-1)", "family": "contacts to silicon carbide", "design": {"semiconductor": "4H-SiC", "face": "(000-1)", "contact": "Cd"}, "name": "Cd on 4H-SiC(000-1)", "semiconductor": "4H-SiC", "semiconductor_face": "(000-1)", "contact": "Cd", "contact_structure": "hcp", "contact_space_group": "P6_3/mmc", "spin": "none, so any magnetic order is left out", "terminating_element": null, "segregated_element": null, "method": "Periodic cells of alternating semiconductor and contact, each with two interfaces and its own orientation of the contact, which takes the strain. The learned potential PET-MAD chose each cell's endings and arrangement. Our DFT code then relaxed all but the semiconductor's middle in r²SCAN (PAW, 480 eV). A barrier joins r²SCAN's Fermi level to the bulk's HSE06 band edges through the electrostatic potential in that middle, with spin–orbit coupling in the valence edge. It is the named face's, and the interface energy is the mean of that face's and the opposite one's. The interface energy is against the bulk semiconductor and the strained contact, whose strain energy is the learned potential's, at the chemical potentials given, which are in the middle of any range that is left free, and against the pure element for any added atoms. That with no reservoir has each cell at the potentials that favour it least, of those that the two crystals allow. A relaxation has settled once its forces are under 0.12 eV/Å and the next step promises under 0.03 eV, or once they are under 0.35 eV/Å and two steps have gained under 0.03 eV.", "check_against_measurements": {"summary": "This method failed its comparison with measurements on such contacts. Against 8 published barriers of cleanly laid or reacted contacts on bare 6H-SiC, it was 0.39 eV off (root mean square), and 0.18 eV too high on average. Seven more, on oxygen-covered 3C-SiC, were 0.71 eV too low. Over all 15, the difference between two contacts was 0.51 eV off, which is worse than the 0.41 eV of predicting none, and had the right sign in only 12 of 23 pairs that differ by 0.2 eV or more. Most compounds, and interface energies, are unchecked. The calculated gaps are 0.11 to 0.14 eV under the measured ones in Hara's thesis (Kyoto University). So these values are this method's, and aren't known to be a real contact's.", "properties": {}}, "notes": ["on this polar face the barrier is rough, as the potential's slope in the semiconductor's middle is followed in a straight line to the face", "every interface is clean and at 0 K; the search lets the outer 3 to 4 Å of each crystal mix, which for a reactive metal can take up most or all of the contact, as that may be only 11 Å thick", "the search is short and can miss the lowest arrangement, and the barriers have no image lowering or band bending", "the k-mesh is shifted to leave out the zone's centre, so states at a band's very edge aren't sampled; a negative barrier means that the Fermi level lies in the band, and its size is rough", "VASP supplied the band edges' small steps from the k-mesh to the true extrema, and the spin–orbit shift", "the search could add or remove outer atoms, so the element that meets the contact needn't be the one that usually ends this face"], "caution": "Some of these results are doubtful; see the notes after them.", "electron_barrier_eV": 2.69, "hole_barrier_eV": 0.44, "hse06_band_gap_eV": 3.14, "interface_energy_J_per_m2": 1.63, "interface_energy_with_no_reservoir_J_per_m2": 1.63, "values_are": "means over the cells", "cells_without_a_result": 0, "barrier_standard_error_eV": 0.19, "barrier_standard_error_is": "from the 0.27 eV by which such a contact's cells usually scatter", "chemical_potentials_against_the_elements_eV": {"Si": -0.36, "C": -0.36, "Cd": 0.0}, "cells": [{"contact_face": "(0001)", "contact_strains_percent": [3.7, 3.7], "area_angstrom2": 24.6, "formula": "C27Cd21Si27", "electron_barrier_eV": 2.68, "hole_barrier_eV": 0.46, "interface_energy_J_per_m2": 1.54, "rough_electron_barrier_at_the_opposite_face_eV": 1.37, "k_mesh": [6, 6, 1], "largest_force_eV_per_angstrom": 0.057, "relaxation_settled": true, "thickest_mixed_layer_angstrom": 0.0, "contact_atoms": 21, "contact_atoms_over_3.6_angstrom_from_the_semiconductors": 15, "structure_from_the_learned_potential": {"lattice_angstrom": [[4.614, 2.664, 0.0], [-4.614, 2.664, 0.0], [-0.019, -1.792, 40.717]], "species": ["Cd", "Cd", "Cd", "Cd", "Cd", "Cd", "Si", "Si", "Si", "C", "C", "C", "Si", "Si", "Si", "C", "C", "C", "Si", "Si", "Si", "C", "C", "C", "Si", "Si", "Si", "C", "C", "C", "Si", "Si", "Si", "C", "C", "C", "Si", "Si", "Si", "C", "C", "C", "Si", "Si", "Si", "C", "C", "C", "Si", "Si", "Si", "C", "C", "C", "Si", "Si", "Si", "C", "C", "C", "Cd", "Cd", "Cd", "Cd", "Cd", "Cd", "Cd", "Cd", "Cd", "Cd", "Cd", "Cd", "Cd", "Cd", "Cd"], "cartesian_positions_angstrom": [[-3.079, 3.549, -15.503], [-0.003, 3.549, -15.503], [3.072, 3.549, -15.503], [1.529, 2.66, -13.028], [-1.547, 2.66, -13.028], [-0.009, 5.324, -13.028], [1.541, 2.668, -10.398], [-1.534, 2.668, -10.398], [-4.61, 2.668, -10.398], [-3.073, 3.555, -9.765], [0.003, 3.555, -9.765], [-1.535, 0.892, -9.765], [0.001, 3.554, -7.875], [-3.075, 3.554, -7.875], [3.077, 3.554, -7.875], [1.538, 4.442, -7.255], [-1.538, 4.442, -7.255], [0.0, 1.778, -7.256], [0.0, 1.778, -5.356], [1.538, 4.442, -5.356], [-1.538, 4.442, -5.356], [1.538, 0.89, -4.725], [-1.538, 0.89, -4.725], [0.0, 3.553, -4.725], [1.538, 0.888, -2.832], [-1.538, 0.888, -2.832], [0.0, 3.552, -2.832], [-1.538, 2.664, -2.209], [0.0, 0.0, -2.209], [1.538, 2.664, -2.209], [-1.538, 2.664, -0.315], [0.0, 0.0, -0.315], [1.538, 2.664, -0.315], [1.538, 0.888, 0.315], [-1.538, 0.888, 0.315], [0.0, 3.552, 0.315], [1.538, 0.888, 2.203], [-1.538, 0.888, 2.203], [0.0, 3.552, 2.203], [0.0, 1.776, 2.826], [1.538, 4.44, 2.826], [-1.538, 4.44, 2.826], [-0.0, 1.775, 4.732], [1.538, 4.439, 4.732], [-1.538, 4.439, 4.732], [1.537, 0.887, 5.353], [-1.538, 0.887, 5.353], [-0.001, 3.551, 5.352], [1.537, 0.885, 7.262], [-1.538, 0.885, 7.262], [-0.001, 3.549, 7.26], [-1.538, 2.661, 7.861], [1.537, 2.661, 7.861], [-0.0, -0.004, 7.861], [-1.538, 2.659, 9.794], [1.538, 2.659, 9.795], [-4.614, 2.66, 9.795], [-1.538, 0.884, 10.344], [-3.076, 3.547, 10.344], [-0.0, 3.548, 10.343], [3.077, 3.539, 12.585], [-3.074, 3.539, 12.585], [0.002, 3.539, 12.585], [1.534, 4.427, 15.018], [-1.542, 4.427, 15.018], [-0.004, 1.763, 15.018], [-0.006, 3.539, 17.552], [-3.082, 3.539, 17.552], [3.07, 3.539, 17.552], [-1.552, 4.424, 20.117], [-0.014, 1.76, 20.117], [1.524, 4.424, 20.117], [-0.015, 3.535, 22.68], [-3.091, 3.535, 22.68], [3.061, 3.535, 22.68]]}, "structure_relaxed_in_r2scan": {"lattice_angstrom": [[4.614, 2.664, 0.0], [-4.614, 2.664, 0.0], [-0.01, -1.792, 40.608]], "species": ["Cd", "Cd", "Cd", "Cd", "Cd", "Cd", "Si", "Si", "Si", "C", "C", "C", "Si", "Si", "Si", "C", "C", "C", "Si", "Si", "Si", "C", "C", "C", "Si", "Si", "Si", "C", "C", "C", "Si", "Si", "Si", "C", "C", "C", "Si", "Si", "Si", "C", "C", "C", "Si", "Si", "Si", "C", "C", "C", "Si", "Si", "Si", "C", "C", "C", "Si", "Si", "Si", "C", "C", "C", "Cd", "Cd", "Cd", "Cd", "Cd", "Cd", "Cd", "Cd", "Cd", "Cd", "Cd", "Cd", "Cd", "Cd", "Cd"], "cartesian_positions_angstrom": [[-3.078, 3.552, -15.468], [-0.002, 3.552, -15.468], [3.074, 3.552, -15.468], [1.537, 2.665, -13.002], [-1.539, 2.665, -13.002], [-0.001, 5.329, -13.002], [1.538, 2.665, -10.393], [-1.538, 2.665, -10.393], [-4.614, 2.665, -10.392], [-3.076, 3.552, -9.775], [-0.0, 3.551, -9.775], [-1.538, 0.887, -9.775], [-0.0, 3.55, -7.875], [-3.076, 3.551, -7.875], [3.076, 3.55, -7.875], [1.538, 4.439, -7.258], [-1.538, 4.439, -7.258], [-0.0, 1.775, -7.258], [-0.0, 1.776, -5.354], [1.538, 4.44, -5.354], [-1.538, 4.439, -5.354], [1.538, 0.888, -4.729], [-1.538, 0.888, -4.729], [-0.0, 3.551, -4.729], [1.538, 0.888, -2.832], [-1.538, 0.888, -2.832], [0.0, 3.552, -2.832], [-1.538, 2.664, -2.209], [0.0, 0.0, -2.209], [1.538, 2.664, -2.209], [-1.538, 2.664, -0.315], [0.0, 0.0, -0.315], [1.538, 2.664, -0.315], [1.538, 0.888, 0.315], [-1.538, 0.888, 0.315], [0.0, 3.552, 0.315], [1.538, 0.888, 2.203], [-1.538, 0.888, 2.203], [0.0, 3.552, 2.203], [0.0, 1.776, 2.826], [1.538, 4.44, 2.826], [-1.538, 4.44, 2.826], [-0.001, 1.775, 4.728], [1.539, 4.44, 4.728], [-1.539, 4.439, 4.728], [1.537, 0.888, 5.354], [-1.538, 0.887, 5.355], [0.0, 3.552, 5.353], [1.538, 0.887, 7.253], [-1.538, 0.886, 7.253], [-0.002, 3.551, 7.253], [-1.539, 2.662, 7.864], [1.537, 2.663, 7.863], [0.0, -0.0, 7.863], [-1.538, 2.661, 9.783], [1.537, 2.661, 9.784], [-4.614, 2.66, 9.783], [-1.538, 0.885, 10.338], [-3.077, 3.548, 10.338], [-0.001, 3.548, 10.339], [3.075, 3.54, 12.57], [-3.077, 3.54, 12.57], [-0.001, 3.54, 12.57], [1.534, 4.426, 15.028], [-1.542, 4.426, 15.028], [-0.004, 1.762, 15.028], [-0.008, 3.532, 17.552], [-3.084, 3.532, 17.552], [3.068, 3.532, 17.552], [-1.549, 4.426, 20.092], [-0.012, 1.762, 20.092], [1.526, 4.426, 20.092], [-0.012, 3.53, 22.627], [-3.088, 3.53, 22.627], [3.063, 3.53, 22.627]]}}, {"contact_face": "(0001)", "contact_strains_percent": [3.7, 3.7], "area_angstrom2": 57.4, "formula": "C63Cd42Si63", "electron_barrier_eV": 2.71, "hole_barrier_eV": 0.43, "interface_energy_J_per_m2": 1.72, "rough_electron_barrier_at_the_opposite_face_eV": 1.35, "k_mesh": [4, 4, 1], "largest_force_eV_per_angstrom": 0.065, "relaxation_settled": true, "thickest_mixed_layer_angstrom": 0.0, "contact_atoms": 42, "contact_atoms_over_3.6_angstrom_from_the_semiconductors": 28, "structure_from_the_learned_potential": {"lattice_angstrom": [[6.152, 5.327, 0.0], [-7.689, 2.664, 0.0], [0.954, -1.817, 38.59]], "species": ["Cd", "Cd", "Cd", "Cd", "Cd", "Cd", "Cd", "Cd", "Cd", "Cd", "Cd", "Cd", "Cd", "Cd", "Si", "Si", "Si", "Si", "Si", "Si", "Si", "C", "C", "C", "C", "C", "C", "C", "Si", "Si", "Si", "Si", "Si", "Si", "Si", "C", "C", "C", "C", "C", "C", "C", "Si", "Si", "Si", "Si", "Si", "Si", "Si", "C", "C", "C", "C", "C", "C", "C", "Si", "Si", "Si", "Si", "Si", "Si", "Si", "C", "C", "C", "C", "C", "C", "C", "Si", "Si", "Si", "Si", "Si", "Si", "Si", "C", "C", "C", "C", "C", "C", "C", "Si", "Si", "Si", "Si", "Si", "Si", "Si", "C", "C", "C", "C", "C", "C", "C", "Si", "Si", "Si", "Si", "Si", "Si", "Si", "C", "C", "C", "C", "C", "C", "C", "Si", "Si", "Si", "Si", "Si", "Si", "Si", "C", "C", "C", "C", "C", "C", "C", "Si", "Si", "Si", "Si", "Si", "Si", "Si", "C", "C", "C", "C", "C", "C", "C", "Cd", "Cd", "Cd", "Cd", "Cd", "Cd", "Cd", "Cd", "Cd", "Cd", "Cd", "Cd", "Cd", "Cd", "Cd", "Cd", "Cd", "Cd", "Cd", "Cd", "Cd", "Cd", "Cd", "Cd", "Cd", "Cd", "Cd", "Cd"], "cartesian_positions_angstrom": [[-1.577, 0.899, -15.556], [-6.186, 3.534, -15.538], [3.066, 3.494, -15.517], [-3.084, 3.59, -15.558], [1.572, 6.181, -15.545], [-1.486, 6.245, -15.538], [-0.027, 3.554, -15.485], [-1.548, 7.978, -13.036], [3.07, 5.324, -13.034], [-3.092, 5.325, -13.035], [-4.618, 2.656, -13.034], [1.52, 2.648, -13.02], [-1.553, 2.66, -13.026], [-0.004, 5.322, -13.021], [-7.687, 2.67, -10.395], [3.078, 5.331, -10.394], [-3.072, 5.332, -10.395], [-4.611, 2.669, -10.392], [1.541, 2.668, -10.391], [-1.536, 2.668, -10.391], [0.003, 5.332, -10.39], [-1.536, 6.221, -9.762], [-1.536, 0.891, -9.761], [3.079, 3.556, -9.761], [-6.15, 3.555, -9.76], [1.541, 6.22, -9.76], [-3.073, 3.556, -9.76], [0.001, 3.555, -9.76], [-1.538, 6.219, -7.872], [-1.538, 0.891, -7.872], [-3.076, 3.556, -7.871], [3.076, 3.555, -7.871], [-6.152, 3.555, -7.871], [-0.0, 3.555, -7.87], [1.538, 6.219, -7.87], [1.538, 4.443, -7.253], [-3.076, 1.779, -7.253], [-0.001, 1.779, -7.253], [-1.539, 4.444, -7.252], [-4.614, 4.443, -7.252], [-0.001, 7.107, -7.252], [4.613, 4.442, -7.252], [-0.0, 1.778, -5.353], [1.538, 4.442, -5.354], [-4.613, 4.442, -5.353], [4.613, 4.441, -5.353], [-3.075, 1.778, -5.353], [-1.537, 4.442, -5.353], [0.001, 7.106, -5.353], [-6.152, 3.554, -4.723], [3.075, 3.553, -4.723], [-3.075, 3.553, -4.723], [-1.538, 6.217, -4.723], [-1.538, 0.889, -4.723], [0.001, 3.553, -4.723], [1.538, 6.218, -4.723], [-6.152, 3.552, -2.832], [3.076, 3.552, -2.832], [-3.076, 3.552, -2.832], [-1.538, 6.215, -2.832], [-1.538, 0.888, -2.832], [0.0, 3.552, -2.832], [1.538, 6.215, -2.832], [-4.614, 2.664, -2.209], [-3.076, 5.327, -2.209], [-1.538, 2.664, -2.209], [0.0, 5.327, -2.209], [0.0, 0.0, -2.209], [1.538, 2.664, -2.209], [3.076, 5.327, -2.209], [-4.614, 2.664, -0.315], [-3.076, 5.327, -0.315], [-1.538, 2.664, -0.315], [0.0, 5.327, -0.315], [0.0, 0.0, -0.315], [1.538, 2.664, -0.315], [3.076, 5.327, -0.315], [-6.152, 3.552, 0.315], [3.076, 3.552, 0.315], [-3.076, 3.552, 0.315], [-1.538, 6.215, 0.315], [-1.538, 0.888, 0.315], [0.0, 3.552, 0.315], [1.538, 6.215, 0.315], [-6.152, 3.552, 2.203], [3.076, 3.552, 2.203], [-3.076, 3.552, 2.203], [-1.538, 6.215, 2.203], [-1.538, 0.888, 2.203], [0.0, 3.552, 2.203], [1.538, 6.215, 2.203], [0.0, 1.776, 2.826], [1.538, 4.44, 2.826], [-4.614, 4.44, 2.826], [4.614, 4.44, 2.826], [-3.076, 1.776, 2.826], [-1.538, 4.44, 2.826], [0.0, 7.103, 2.826], [0.0, 1.776, 4.731], [1.538, 4.439, 4.731], [-4.614, 4.44, 4.731], [4.614, 4.439, 4.73], [-3.075, 1.775, 4.731], [-1.539, 4.439, 4.731], [0.0, 7.102, 4.73], [-6.152, 3.55, 5.352], [3.076, 3.552, 5.353], [-3.077, 3.551, 5.352], [-1.538, 6.215, 5.352], [-1.537, 0.886, 5.353], [-0.001, 3.551, 5.352], [1.538, 6.214, 5.352], [-3.076, 3.549, 7.261], [1.538, 6.213, 7.26], [0.0, 3.549, 7.26], [-1.537, 0.885, 7.261], [3.076, 3.549, 7.26], [-1.537, 6.212, 7.26], [-6.152, 3.549, 7.26], [0.0, -0.004, 7.86], [-4.615, 2.661, 7.86], [-3.075, 5.325, 7.86], [1.538, 2.661, 7.86], [-0.0, 5.324, 7.862], [3.076, 5.325, 7.86], [-1.538, 2.661, 7.86], [-7.688, 2.659, 9.796], [-4.613, 2.659, 9.794], [-3.075, 5.324, 9.795], [1.539, 2.66, 9.795], [3.077, 5.325, 9.795], [-1.536, 2.66, 9.795], [0.0, 5.324, 9.797], [-3.075, 3.547, 10.34], [-6.15, 3.548, 10.342], [3.077, 3.549, 10.344], [-1.536, 0.884, 10.345], [-1.538, 6.211, 10.347], [1.538, 6.212, 10.346], [0.002, 3.548, 10.347], [-3.073, 3.535, 12.582], [3.081, 3.539, 12.589], [-6.153, 3.545, 12.585], [-1.524, 6.204, 12.598], [-1.54, 0.865, 12.594], [-0.002, 3.545, 12.597], [1.541, 6.196, 12.596], [-4.6, 4.443, 14.998], [-1.533, 4.371, 15.068], [-3.118, 1.752, 15.049], [4.653, 4.396, 15.088], [-0.027, 7.12, 15.067], [1.573, 4.451, 15.089], [-0.014, 1.776, 15.053], [-1.924, 5.352, 17.803], [0.48, 3.376, 17.642], [1.018, 6.438, 17.734], [-4.725, 4.134, 17.86], [3.337, 4.528, 17.751], [-2.304, 2.278, 17.798], [0.089, 0.307, 17.654], [-0.79, 6.68, 20.396], [1.511, 4.787, 20.32], [-4.094, 2.527, 20.448], [-3.712, 5.618, 20.434], [-1.668, 0.554, 20.368], [-1.297, 3.598, 20.358], [1.144, 1.74, 20.213]]}, "structure_relaxed_in_r2scan": {"lattice_angstrom": [[6.152, 5.327, 0.0], [-7.689, 2.664, 0.0], [1.246, -1.86, 38.536]], "species": ["Cd", "Cd", "Cd", "Cd", "Cd", "Cd", "Cd", "Cd", "Cd", "Cd", "Cd", "Cd", "Cd", "Cd", "Si", "Si", "Si", "Si", "Si", "Si", "Si", "C", "C", "C", "C", "C", "C", "C", "Si", "Si", "Si", "Si", "Si", "Si", "Si", "C", "C", "C", "C", "C", "C", "C", "Si", "Si", "Si", "Si", "Si", "Si", "Si", "C", "C", "C", "C", "C", "C", "C", "Si", "Si", "Si", "Si", "Si", "Si", "Si", "C", "C", "C", "C", "C", "C", "C", "Si", "Si", "Si", "Si", "Si", "Si", "Si", "C", "C", "C", "C", "C", "C", "C", "Si", "Si", "Si", "Si", "Si", "Si", "Si", "C", "C", "C", "C", "C", "C", "C", "Si", "Si", "Si", "Si", "Si", "Si", "Si", "C", "C", "C", "C", "C", "C", "C", "Si", "Si", "Si", "Si", "Si", "Si", "Si", "C", "C", "C", "C", "C", "C", "C", "Si", "Si", "Si", "Si", "Si", "Si", "Si", "C", "C", "C", "C", "C", "C", "C", "Cd", "Cd", "Cd", "Cd", "Cd", "Cd", "Cd", "Cd", "Cd", "Cd", "Cd", "Cd", "Cd", "Cd", "Cd", "Cd", "Cd", "Cd", "Cd", "Cd", "Cd", "Cd", "Cd", "Cd", "Cd", "Cd", "Cd", "Cd"], "cartesian_positions_angstrom": [[-1.584, 0.898, -15.514], [-6.213, 3.515, -15.5], [3.065, 3.494, -15.489], [-3.091, 3.595, -15.513], [1.576, 6.202, -15.528], [-1.486, 6.224, -15.5], [-0.007, 3.547, -15.441], [-1.526, 7.982, -13.007], [3.094, 5.319, -13.007], [-3.04, 5.319, -13.011], [-4.624, 2.674, -13.007], [1.555, 2.649, -12.995], [-1.541, 2.644, -12.997], [0.032, 5.323, -12.996], [-7.685, 2.664, -10.392], [3.08, 5.325, -10.393], [-3.068, 5.327, -10.393], [-4.609, 2.664, -10.39], [1.542, 2.661, -10.389], [-1.535, 2.663, -10.385], [0.006, 5.328, -10.387], [-1.534, 6.216, -9.774], [-1.535, 0.886, -9.773], [3.08, 3.549, -9.775], [-6.149, 3.55, -9.772], [1.543, 6.216, -9.774], [-3.074, 3.552, -9.773], [0.003, 3.551, -9.774], [-1.536, 6.217, -7.873], [-1.537, 0.888, -7.872], [-3.075, 3.552, -7.872], [3.078, 3.551, -7.873], [-6.15, 3.552, -7.872], [0.001, 3.552, -7.872], [1.54, 6.216, -7.873], [1.54, 4.44, -7.258], [-3.074, 1.777, -7.256], [0.001, 1.776, -7.256], [-1.537, 4.44, -7.257], [-4.613, 4.44, -7.256], [0.002, 7.103, -7.257], [4.615, 4.44, -7.257], [0.001, 1.776, -5.353], [1.539, 4.44, -5.353], [-4.613, 4.44, -5.353], [4.615, 4.44, -5.353], [-3.075, 1.776, -5.352], [-1.537, 4.441, -5.353], [0.001, 7.104, -5.353], [-6.151, 3.552, -4.729], [3.077, 3.552, -4.729], [-3.076, 3.552, -4.729], [-1.537, 6.216, -4.729], [-1.537, 0.888, -4.729], [0.0, 3.552, -4.73], [1.538, 6.216, -4.729], [-6.152, 3.552, -2.832], [3.076, 3.552, -2.832], [-3.076, 3.552, -2.832], [-1.538, 6.215, -2.832], [-1.538, 0.888, -2.832], [0.0, 3.552, -2.832], [1.538, 6.215, -2.832], [-4.614, 2.664, -2.209], [-3.076, 5.327, -2.209], [-1.538, 2.664, -2.209], [0.0, 5.327, -2.209], [0.0, 0.0, -2.209], [1.538, 2.664, -2.209], [3.076, 5.327, -2.209], [-4.614, 2.664, -0.315], [-3.076, 5.327, -0.315], [-1.538, 2.664, -0.315], [0.0, 5.327, -0.315], [0.0, 0.0, -0.315], [1.538, 2.664, -0.315], [3.076, 5.327, -0.315], [-6.152, 3.552, 0.315], [3.076, 3.552, 0.315], [-3.076, 3.552, 0.315], [-1.538, 6.215, 0.315], [-1.538, 0.888, 0.315], [0.0, 3.552, 0.315], [1.538, 6.215, 0.315], [-6.152, 3.552, 2.203], [3.076, 3.552, 2.203], [-3.076, 3.552, 2.203], [-1.538, 6.215, 2.203], [-1.538, 0.888, 2.203], [0.0, 3.552, 2.203], [1.538, 6.215, 2.203], [0.0, 1.776, 2.826], [1.538, 4.44, 2.826], [-4.614, 4.44, 2.826], [4.614, 4.44, 2.826], [-3.076, 1.776, 2.826], [-1.538, 4.44, 2.826], [0.0, 7.103, 2.826], [-0.0, 1.775, 4.728], [1.537, 4.438, 4.728], [-4.614, 4.438, 4.728], [4.613, 4.438, 4.727], [-3.076, 1.774, 4.727], [-1.539, 4.437, 4.727], [-0.001, 7.102, 4.727], [-6.153, 3.549, 5.353], [3.075, 3.55, 5.353], [-3.077, 3.549, 5.353], [-1.539, 6.213, 5.353], [-1.538, 0.886, 5.352], [-0.001, 3.55, 5.352], [1.537, 6.214, 5.352], [-3.076, 3.546, 7.252], [1.535, 6.211, 7.252], [-0.002, 3.548, 7.251], [-1.54, 0.884, 7.252], [3.073, 3.548, 7.252], [-1.54, 6.21, 7.252], [-6.154, 3.548, 7.252], [-0.002, -0.006, 7.86], [-4.616, 2.66, 7.859], [-3.079, 5.322, 7.86], [1.535, 2.659, 7.86], [-0.003, 5.323, 7.861], [3.072, 5.324, 7.862], [-1.539, 2.659, 7.861], [-7.696, 2.657, 9.781], [-4.619, 2.656, 9.78], [-3.081, 5.322, 9.781], [1.533, 2.66, 9.779], [3.071, 5.323, 9.782], [-1.54, 2.657, 9.781], [-0.005, 5.32, 9.783], [-3.081, 3.544, 10.329], [-6.157, 3.546, 10.33], [3.071, 3.547, 10.332], [-1.542, 0.883, 10.335], [-1.544, 6.208, 10.336], [1.531, 6.21, 10.336], [-0.004, 3.546, 10.337], [-3.056, 3.539, 12.559], [3.081, 3.562, 12.563], [-6.154, 3.55, 12.557], [-1.549, 6.22, 12.574], [-1.548, 0.887, 12.57], [0.008, 3.564, 12.573], [1.531, 6.21, 12.573], [-4.618, 4.465, 14.974], [-1.562, 4.381, 15.078], [-3.168, 1.768, 15.044], [4.618, 4.431, 15.077], [-0.073, 7.121, 15.066], [1.55, 4.463, 15.082], [-0.04, 1.806, 15.037], [-1.942, 5.387, 17.801], [0.427, 3.406, 17.626], [1.018, 6.451, 17.73], [-4.715, 4.144, 17.832], [3.298, 4.522, 17.744], [-2.305, 2.27, 17.798], [0.081, 0.326, 17.618], [-0.692, 6.662, 20.358], [1.56, 4.744, 20.316], [-4.049, 2.528, 20.412], [-3.669, 5.595, 20.429], [-1.625, 0.512, 20.345], [-1.284, 3.601, 20.386], [1.13, 1.734, 20.186]]}}], "notes_on_the_results": {"notes": ["at hole barriers under 0.48 eV the Fermi level is inside r²SCAN's own valence band, whose holes may hold the barrier up"]}, "run_times": ["structure search with the learned potential PET-MAD, 2 runs (75 to 168 atoms): 248 to 641 s each on 16 vCPUs (AMD EPYC, Intel Xeon).", "r²SCAN relaxation in our DFT code, 2 runs (75 to 168 atoms): 67 to 92 s each on 16 vCPUs (AMD EPYC).", "r²SCAN single point in our DFT code (75 atoms): 148 s on 16 vCPUs (Intel Xeon).", "r²SCAN single point in our DFT code (168 atoms): 225 s on 16 vCPUs (AMD EPYC)."]}